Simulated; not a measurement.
{"subject": "Diffusion of one P adatom on Ag(111)", "series": ["Adatoms on Ag(111), in which the adatom changes", "P adatoms on metals' close-packed faces, in which the substrate's metal changes"], "substrate": "The cell has Ag₆₄ and one adatom, in 11.53 × 11.53 Å at 60°, and is 22.6 Å high. It was cut from the fcc crystal (a = 4.077 Å in r²SCAN+rVV10), with close-packed rows along x, and its lowest 32 atoms are held. The clean slab was relaxed in each semilocal method, also from one random shake, which found nothing lower by over 0.02 eV. No other reconstruction was tried, whatever the real face does.", "method": {"r²SCAN+rVV10": "Plane-wave PAW in the DFT code, with a cutoff of 450 eV (the middle of a smooth one), 3 × 3 k-points centred on Γ, Gaussian smearing of 0.15 eV extrapolated to zero, and a dipole correction. Sites and saddles were run without spin, unless a test of each found a lower magnetic state. Each site and saddle is converged to 0.03 eV/Å on DFT's own forces, and each saddle's DFT curvature along its path is negative or nearly zero, unless a doubt says otherwise. Forces had an SCF tolerance of 1e-6 eV an atom, which is looser than the default. Each energy had the default, and the program's search for lower electronic states.", "PBEsol": "Converged in the same way at its own lattice constant (-0.6%), with a cutoff of 420 eV. Its points began at r²SCAN+rVV10's, and it had no search of its own for other sites or paths.", "RPBE": "Converged in the same way at its own lattice constant (+3.3%), with a cutoff of 420 eV. Its points began at r²SCAN+rVV10's, and it had no search of its own for other sites or paths.", "search": "The learned potential PET-MAD-S v1.6.0, corrected to this case's 9 r²SCAN+rVV10 points, proposed the structures. From 6 unlike places it found 2 sites and traced 2 paths between sites. Exchange with the surface's atoms isn't covered. Every energy here is DFT's, but which sites a saddle joins, and the stability of each point in other directions, rest on that corrected potential.", "left_out": "The energies have no zero-point or thermal part, and no spin–orbit coupling. The cell is neutral, and the surface has no defects but those named."}, "known_errors": ["Against 87 measured barriers on flat faces, mostly of metals, r²SCAN+rVV10's median error is 26% (0.08 eV), more often too high than too low, which misses our mark of 20%. Between cases that share an adatom or a substrate and differ by over 0.1 eV, it has the right order in 169 of 186 pairs, with a mean error of 47% of the mean difference. The measurements have errors too, and those of different laboratories sometimes differ severalfold. On the 67 that all three have, the median errors are 25% in r²SCAN+rVV10, 26% in PBEsol and 19% in RPBE.", "Against 26 measured adsorption energies of metal atoms, nearly all on metals, r²SCAN+rVV10's median error is 26% (0.53 eV; always guessing the measured median gives 15%), and it binds too strongly in 21. That misses our mark of 10%.", "A harder search from other starts, begun on another potential, was made for 24 random cases of this sort. It changed none of 31 barriers by over 0.03 eV, and 2 more had a value in only one of the searches. Rearranged structures are only met by chance, and it met one over 0.1 eV below the usual search's lowest in 1 of those cases. In one its lowest site was 1.6 eV (20%) higher.", "In 15 random cases on flat metals, two more layers with a finer k-mesh and more vacuum changed barriers by a mean of 0.01 eV (2% of their mean size) and at most 0.03 eV, and adsorption energies by a mean of 0.04 eV (1% or less of their mean size) and at most 0.14 eV. In 1 case the larger cell gave no barrier. In one more the two cells' lowest sites were unlike structures, 2.8 eV apart.", "In 11 random cases on flat metals, a wider cell changed barriers by a mean of 0.01 eV (3% of their mean size) and at most 0.07 eV, and adsorption energies by a mean of 0.04 eV (1% of their mean size) and at most 0.11 eV. In one more the two cells' lowest sites were unlike structures, 1.1 eV apart."], "meanings": "An adsorption energy is from the clean slab and the free atom, and is negative where the atom binds. A barrier for hopping is the highest saddle on the lowest route that was found from the adatom's lowest site to a copy of it, less that site's energy. A structure counts as rearranged, and not as a site, if an atom of the slab has left its place, or if the adatom lies over 2 Å below where it would touch the slab from above (by covalent radii).", "energies_eV": {"barrier for hopping, in the easiest direction": {"r²SCAN+rVV10": 0.127, "PBEsol": 0.141, "RPBE": 0.11}, "adsorption energy": {"r²SCAN+rVV10": -2.908, "PBEsol": -3.336, "RPBE": -2.433}}, "agreement_between_methods": ["The barrier for hopping spans 0.031 eV among these 3 methods, or 25% of their mean size.", "The adsorption energy spans 0.903 eV among these 3 methods, or 31% of their mean size.", "They agree on the sign of each energy that more than one of them gives."], "rates_per_second": {"about": "At 25, 100, 250 and 400 °C, for crossing one copy of that saddle from the site that its barrier counts from, by transition-state theory with no tunnelling or recrossing. Every method takes r²SCAN+rVV10's prefactors, which treat the adatom alone, on a held slab, as a quantum harmonic oscillator. The prefactors haven't been checked against measurements, and an error of 0.1 eV in a barrier changes a rate 49-fold at 25 °C and 5.6-fold at 400 °C.", "hopping, in the easiest direction": {"prefactor": "4.4e12, 4.4e12, 4.4e12, 4.3e12 (from vibrations of 5.5, 5.5 and 8.4 THz at the site, and 6.9 and 8.3 THz across the saddle)", "note": "The barrier is under 3 kT from 250 °C in r²SCAN+rVV10 and RPBE, and from 400 °C in PBEsol. The motion is then no longer by separate hops, and the rate is only a scale.", "r²SCAN+rVV10": "3.1e10, 8.4e10, 2.6e11, 4.9e11", "PBEsol": "1.8e10, 5.4e10, 1.9e11, 3.8e11", "RPBE": "6.1e10, 1.4e11, 3.8e11, 6.5e11", "fastest_over_slowest": "3.3, 2.6, 2, 1.7"}}, "routes_in_r²SCAN+rVV10": {"barrier for hopping, in the easiest direction": "Routes of this height span the whole plane. On the corrected potential one of them has 2 moves, of 1.7 and 1.7 Å, and advances by (-1.4, 2.5) Å."}, "sites_and_saddles_in_r²SCAN+rVV10": {"lowest site": {"place": "an fcc hollow (above no atom of the second layer)", "nearest_neighbours_A": "3 Ag at 2.41", "height_over_the_clean_slab's_outermost_atom_A": 1.67, "most_displaced_atom_of_the_slab": "Ag, by 0.11 Å", "adatom's_Bader_charge_e": -0.27, "adatom's_Hirshfeld_moment_muB": 0.0, "change_in_the_work_function_eV": 0.28, "atoms_around_the_adatom_A": "P 0.00 0.00 0.00; Ag 1.53 -0.88 -1.64; Ag -1.53 -0.88 -1.64; Ag 0.00 1.76 -1.64; Ag -2.88 1.66 -1.66; Ag 0.00 -3.33 -1.66; Ag 2.88 1.66 -1.66"}, "saddle of the hop": {"energy_over_the_lowest_site_eV": 0.127, "place": "0.2 Å from a bridge", "nearest_neighbours_A": "2 Ag at 2.37, 1 Ag at 2.63", "height_over_the_clean_slab's_outermost_atom_A": 1.66, "most_displaced_atom_of_the_slab": "Ag, by 0.21 Å", "adatom's_Bader_charge_e": -0.3, "adatom's_Hirshfeld_moment_muB": 0.0, "change_in_the_work_function_eV": 0.26, "adatom's_rough_share_of_the_motion_along_the_path": 0.82, "atoms_around_the_adatom_A": "P 0.00 0.00 0.00; Ag -0.62 -1.54 -1.70; Ag 1.02 1.30 -1.70; Ag -1.87 1.08 -1.49; Ag 2.25 -1.30 -1.54; Ag -0.51 0.30 -3.98; Ag -3.45 -1.38 -1.67; Ag -0.53 3.68 -1.67"}, "other site 1": {"energy_over_the_lowest_site_eV": 0.083, "place": "an hcp hollow (above an atom of the second layer)", "nearest_neighbours_A": "3 Ag at 2.42", "height_over_the_clean_slab's_outermost_atom_A": 1.72, "most_displaced_atom_of_the_slab": "Ag, by 0.10 Å", "adatom's_Bader_charge_e": -0.27, "adatom's_Hirshfeld_moment_muB": 0.0, "change_in_the_work_function_eV": 0.29, "atoms_around_the_adatom_A": "P 0.00 0.00 0.00; Ag 1.51 0.87 -1.67; Ag 0.00 -1.75 -1.67; Ag -1.52 0.87 -1.67; Ag 2.89 -1.67 -1.70; Ag 0.00 3.33 -1.70; Ag -2.89 -1.67 -1.71; Ag 0.00 0.00 -4.03"}}, "clean_surface": {"work_function_eV": {"r²SCAN+rVV10": 4.53, "PBEsol": 4.61, "RPBE": 4.25}, "top_layer's_d_band_centre_from_the_Fermi_level_eV": {"r²SCAN+rVV10": {"Ag": -4.45}}}, "free_atom": {"moment_muB": {"r²SCAN+rVV10": 3.0, "PBEsol": 3.0, "RPBE": 3.0}}, "run_times": ["r²SCAN+rVV10 relaxation of a bulk metal in the DFT code (1 atoms): 8 s on 8 vCPUs (AMD EPYC).", "r²SCAN+rVV10 relaxation of a clean slab (64 atoms): 305 s on 16 vCPUs (AMD EPYC).", "search for sites and paths on the learned potential PET-MAD-S v1.6.0 (65 atoms): 79 s on 8 vCPUs (Intel Xeon).", "r²SCAN+rVV10 single points that steer the search in the DFT code, 2 runs (65 atoms): 58 to 172 s each on 16 vCPUs (AMD EPYC).", "search for sites and paths on the learned potential PET-MAD-S v1.6.0, corrected to the DFT points so far, 2 runs (65 atoms): 136 to 143 s each on 8 vCPUs (AMD EPYC).", "r²SCAN+rVV10 points that settle a minimum, and its search for lower states, in the DFT code, 2 runs (65 atoms): 422 to 505 s each on 16 vCPUs (Intel Xeon).", "r²SCAN+rVV10 points that settle a saddle, and its search for lower states, in the DFT code (65 atoms): 388 s on 16 vCPUs (AMD EPYC).", "r²SCAN+rVV10 single point of a clean slab, with the search for lower states, in the DFT code (64 atoms): 282 s on 16 vCPUs (AMD EPYC).", "r²SCAN+rVV10 states of a free atom in the DFT code (1 atoms): 36 s on 8 vCPUs (AMD EPYC).", "r²SCAN+rVV10 single points for the adatom's vibrations in the DFT code, 2 runs (65 atoms): 246 to 432 s each on 16 vCPUs (AMD EPYC, Intel Xeon).", "PBEsol relaxation of a bulk metal in the DFT code (1 atoms): 8 s on 8 vCPUs (AMD EPYC).", "PBEsol relaxation of a clean slab, 2 runs (64 atoms): 17 to 150 s each on 16 vCPUs (AMD EPYC).", "PBEsol single point of a clean slab, with the search for lower states, in the DFT code (64 atoms): 175 s on 16 vCPUs (AMD EPYC).", "PBEsol states of a free atom in the DFT code (1 atoms): 12 s on 8 vCPUs (AMD EPYC).", "PBEsol points that settle a minimum, and its search for lower states, in the DFT code, 2 runs (65 atoms): 410 to 559 s each on 16 vCPUs (AMD EPYC, Intel Xeon).", "PBEsol points that settle a saddle, and its search for lower states, in the DFT code (65 atoms): 320 s on 16 vCPUs (Intel Xeon).", "RPBE relaxation of a bulk metal in the DFT code (1 atoms): 8 s on 8 vCPUs (AMD EPYC).", "RPBE relaxation of a clean slab, 2 runs (64 atoms): 17 to 169 s each on 16 vCPUs (AMD EPYC).", "RPBE single point of a clean slab, with the search for lower states, in the DFT code (64 atoms): 179 s on 16 vCPUs (AMD EPYC).", "RPBE states of a free atom in the DFT code (1 atoms): 13 s on 8 vCPUs (AMD EPYC).", "RPBE points that settle a minimum, and its search for lower states, in the DFT code, 2 runs (65 atoms): 239 to 439 s each on 16 vCPUs (AMD EPYC, Intel Xeon).", "RPBE points that settle a saddle, and its search for lower states, in the DFT code (65 atoms): 431 s on 16 vCPUs (Intel Xeon)."]}